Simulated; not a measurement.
{"formula": "CoNi3", "space_group": "P4/nmm", "property": "relaxed structure and formation energy", "method": {"name": "r²SCAN", "program": "dft", "known_error": "On magnetic metals in our tests, it missed measured formation enthalpies by 0.08 eV per atom and volumes by 2% on average. Its competing phases and elements may have used any of our builds. Put on one zero, their energies agreed within 0.13 meV per atom in nine of ten, but about one magnetic run in fifty ended in another state."}, "notes": ["A learned potential took the relaxation's first steps, and DFT finished it. No distortion of lower symmetry was looked for, except any that an order of spins or orbitals brings, so the crystal may be unstable against one.", "The hull is built from a list of measured and predicted phases of these elements, in the same method. Most of those were relaxed by a learned potential and then loosely by DFT, which in a few left the potential's cell as it was.", "In our tests the cohesive energies of 22 transition metals missed by 0.4 eV per atom on average, and a compound carries its elements' errors in proportion.", "The states at the Fermi level are averaged over about 0.1 eV.", "A label such as Ni1 counts that element's sites, in the structure's order.", "The formation energy is relative to ferromagnetic fcc Co (lower in r²SCAN than its usual form) and ferromagnetic fcc Ni.", "r²SCAN puts the magnetic metals Cr, Fe and Co too low in energy beside many of their compounds, so one that has been made can seem unstable, most of all where that element is among its competing phases. In our tests, the formation energies of CoSb, Co₂P, Zr₂Co, HfCo₂, FeGe, FeSi and Cr₃Si lay about 0.1 to 0.2 eV per atom above measured ones, but those of Pt's alloys with Cr or Fe (CrPt₃, FePt, FePt₃ and Fe₃Pt) lay about as far below.", "r²SCAN can give a metal moments that are too large, or that the real one lacks, and can choose the wrong order."], "values": {"formation_energy_eV_per_atom": 0.003, "energy_above_hull_meV_per_atom": 16, "cohesive_energy_eV_per_atom": 4.67, "band_gap_eV": 0.0, "states_at_fermi_level_per_eV_per_atom": 1.05, "unenhanced_sommerfeld_coefficient_mJ_per_K2_per_mol_of_atoms": 2.49, "density_g_per_cm3": 9.22, "volume_Å3_per_atom": 10.58, "magnetic_order": "ferromagnetic", "kind_of_order_is_decided_in_this_method": true, "net_moment_μB_per_formula_unit": 4.01, "dimensions_of_bonding": 3, "is_polar": false, "nearest_neighbours_Å": {"Ni–Ni": 2.45, "Co–Co": 2.46}, "neighbours": {"Co": "8 Co (4 at 2.46 and 4 at 2.47 Å) and 4 Ni at 2.47 Å [cuboctahedron]", "Ni1": "12 Ni (4 at 2.45 and 8 at 2.47 Å) [cuboctahedron]", "Ni2": "12 Ni (4 at 2.45, 4 at 2.46 and 4 at 2.47 Å) [cuboctahedron]", "Ni3": "8 Ni at 2.47 Å and 4 Co at 2.47 Å [cuboctahedron]"}, "lowest_mixture_of_other_formulas": [{"formula": "CoNi8", "space_group": "I4/mmm", "share_of_atoms": 0.643, "formation_energy_eV_per_atom": -0.007, "structure_is_from": "Alexandria"}, {"formula": "CoNi", "space_group": "Pmma", "share_of_atoms": 0.357, "formation_energy_eV_per_atom": -0.024, "structure_is_from": "our own calculations"}], "energy_above_that_mixture_meV_per_atom": 16}, "measured": ["Measured on Ni3Co (Fm-3m): saturation moment per atom 0.9 μB (extrapolated to 0 K and infinite field, magnetic induction).", "Measured on Co0.25Ni0.75 (alloy, fcc, Fm-3m): saturation moment per atom 0.876 μB (298 K).", "Measured on CoNi3 (alloy, Fm-3m): saturation moment per atom 0.9625 μB (magnetic induction)."], "structure": {"origin_choice": 2, "cell": {"a": 2.466, "c": 13.922}, "sites": [["Co", "2c", 0.25, 0.25, 0.0622], ["Ni", "2c", 0.25, 0.25, 0.3136], ["Ni", "2c", 0.25, 0.25, 0.5623], ["Ni", "2c", 0.25, 0.25, 0.8122]], "relaxed_in": "r²SCAN", "before_relaxation": {"source": "a calculated one from the Alexandria database", "space_group": "P4/nmm", "origin_choice": 2, "cell": {"a": 2.476, "c": 14.178}, "sites": [["Co", "2c", 0.25, 0.25, 0.062], ["Ni", "2c", 0.25, 0.25, 0.313], ["Ni", "2c", 0.25, 0.25, 0.5623], ["Ni", "2c", 0.25, 0.25, 0.8133]]}}, "notes_on_the_results": {"notes": ["Another structure of this formula, one built by analogy with a form of CoPt₃, in space group R-3m, is level with the crystal, and has nearly the same volume."]}, "run_times": {"relaxation_and_ground_state": ["The learned potential PET-OMat, first guess at the structure, which DFT may not use (8 atoms): 12 s on 4 vCPUs (AMD EPYC).", "r²SCAN single point, 34 runs: from 11 s (8 atoms, 392 k-points, light settings) to 66 s (8 atoms, 392 k-points, spin-polarised, light settings) on 4 vCPUs (Intel Xeon), summing to 19 min.", "r²SCAN single point, 10 runs (16 atoms, spin-polarised): from 10 s to 25 s (both of those: 200 k-points, light settings) on 16 vCPUs, summing to 3.0 min.", "r²SCAN relaxation, 3 runs (spin-polarised): from 18 s (16 atoms, 242 k-points, 6 steps) to 29 s (16 atoms, 220 k-points, 6 steps) on 16 vCPUs (Intel Xeon), summing to 68 s.", "r²SCAN single point with band energies (8 atoms, 1,024 k-points, bands at 253 k-points, spin-polarised): 21 s on 16 vCPUs (AMD EPYC).", "Together these used 2.5 vCPU-hours."]}}